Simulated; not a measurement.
{"material": "amorphous Sb₃₆Ge₃₁Se₃₃", "nominal_atomic_percent": {"Ge": 31.0, "Sb": 36.0, "Se": 33.0}, "how_its_cells_were_made": "A learned potential (a NEP) cooled 6 melts of about 100 atoms (starting temperature 1200 K) at 0.7 K/ps, under 0.3 GPa, and another, PET-MAD, annealed them. VASP, in r²SCAN+rVV10 without spin, then relaxed each glass's atoms and volume at 0 K. The melts were cooled under a load, which was chosen to bring six trial glasses near their measured densities. So fast a quench leaves more disorder than a real glass has, and the composition may really crystallise or unmix.", "cell": "Number 5 of 6. One cell's values scatter about the glass's.", "atoms_in_the_cell": {"Ge": 31, "Sb": 36, "Se": 33}, "structure": {"method": "A learned potential's quench, last relaxed in r²SCAN+rVV10 by our DFT code.", "cubic_cell_side_angstrom": 14.19, "positions_angstrom": {"Ge": [[14.16, 11.74, 10.84], [4.81, 9.17, 2.1], [2.16, 6.47, 7.48], [5.7, 11.74, 2.0], [12.72, 7.21, 6.0], [11.76, 11.81, 10.22], [14.04, 10.29, 12.88], [2.71, 6.08, 13.49], [10.77, 9.56, 9.55], [9.56, 13.6, 4.54], [12.78, 11.4, 3.52], [3.98, 2.4, 3.44], [9.07, 11.93, 2.68], [3.48, 12.5, 9.13], [1.75, 10.59, 0.31], [4.0, 13.53, 2.19], [1.79, 3.52, 2.83], [11.61, 3.35, 1.87], [4.22, 4.66, 10.96], [4.79, 5.54, 4.79], [9.28, 8.41, 11.31], [1.37, 10.38, 2.71], [10.08, 8.87, 0.28], [4.58, 0.6, 11.38], [11.86, 5.34, 7.43], [1.38, 13.58, 9.88], [11.81, 10.62, 13.98], [6.41, 10.03, 10.82], [10.65, 2.59, 4.1], [10.92, 9.0, 5.45], [9.44, 9.17, 7.44]], "Sb": [[1.6, 6.14, 3.33], [10.44, 0.37, 13.45], [3.78, 10.59, 10.95], [11.82, 6.05, 2.13], [2.22, 13.21, 0.12], [0.88, 5.13, 9.44], [10.51, 6.65, 13.04], [12.64, 1.96, 10.18], [10.0, 3.16, 10.39], [4.62, 12.57, 12.86], [6.68, 2.01, 12.22], [11.6, 13.95, 8.57], [9.71, 9.24, 2.91], [0.18, 6.78, 0.87], [13.41, 1.42, 1.67], [7.04, 7.53, 10.09], [7.28, 10.8, 7.48], [12.99, 8.06, 9.41], [7.61, 12.93, 0.53], [8.96, 2.41, 7.76], [0.13, 14.07, 7.61], [7.7, 9.8, 13.23], [7.39, 1.82, 0.91], [6.88, 4.57, 10.67], [9.82, 4.43, 5.94], [7.31, 7.69, 3.08], [1.46, 2.65, 0.33], [7.97, 5.47, 13.93], [6.41, 3.69, 8.07], [7.36, 13.33, 6.11], [5.83, 7.78, 5.88], [0.77, 11.36, 6.8], [8.87, 0.58, 11.05], [8.04, 6.81, 7.49], [2.93, 3.1, 9.12], [2.01, 1.53, 11.34]], "Se": [[13.68, 3.81, 7.52], [11.63, 12.34, 1.61], [3.35, 11.73, 6.89], [4.18, 6.09, 2.5], [0.78, 10.13, 9.21], [3.65, 0.22, 4.4], [6.82, 11.53, 4.2], [13.59, 8.08, 12.02], [12.83, 0.72, 12.52], [4.68, 1.49, 1.23], [0.26, 2.1, 3.98], [13.01, 5.4, 4.38], [8.53, 1.46, 3.68], [4.14, 4.03, 13.28], [3.02, 6.73, 11.13], [7.85, 11.67, 9.83], [11.69, 11.31, 5.65], [3.18, 9.63, 3.96], [11.17, 5.96, 9.62], [0.69, 12.53, 3.64], [5.09, 0.1, 9.09], [8.37, 5.45, 2.38], [0.78, 8.06, 6.28], [10.1, 3.0, 0.03], [6.44, 7.56, 13.73], [13.48, 9.18, 3.02], [10.5, 11.86, 12.32], [2.87, 4.72, 5.98], [0.31, 4.72, 13.42], [5.85, 3.4, 4.54], [4.04, 7.74, 8.05], [11.68, 0.5, 4.89], [3.6, 9.21, 14.11]]}}, "density": {"method": "The volume that VASP's r²SCAN+rVV10 gave after the learned potential's quench.", "known_error": "It was about 4% under the measured density in 32 chalcogenide glasses and films.", "g_per_cm3": 5.37}, "thermal_conductivity": {"method": "Calculated by the harmonic theory of Allen and Feldman, in r²SCAN+rVV10 without spin, by our plane-wave PAW DFT code. That relaxed the cell's atoms again at its volume, to 0.003 eV/Å, and found its force constants by perturbation theory, at 300 eV and Γ. They were interpolated to 4×4×4 wavevectors. The long-ranged forces of the Born charges are left out in this cell, where the filled and empty levels at that k-point, which may be a defect's, lie within 0.5 eV, and the levels there are smeared by 0.05 eV. A mode's diffusivity sums its couplings to the others by the heat flux, and we gave that sum's delta function a Gaussian's standard deviation of 0.39 meV, which is four spacings of the lower half of the modes. The modes have Bose–Einstein statistics, and the structure is frozen at every temperature. Anharmonicity, the long free paths of sound waves, any electrons' heat and a film's interfaces are left out.", "known_error": "It usually reads low, and it failed its check on changes. For about 35 chalcogenide glasses and films at room temperature, it gave a median of about 0.75 of the measured value, and 0.6 to 1.15 for eight in ten. Most bulk selenides read about 0.7, as did Ge₂Sb₂Te₅, the best-measured film, while one laboratory's films and two Te-rich glasses mostly read high. It followed the changes among bulk Ge–Ga–Se glasses, but among like tellurides it did worse than assuming none. Other temperatures are unchecked, and many such glasses soften or crystallise below 600 K.", "cautions": ["Some of these results are doubtful; see the notes after them."], "at_300_k_w_per_m_k": 0.173, "along_x_y_and_z_at_300_k_w_per_m_k": [0.173, 0.171, 0.177], "by_temperature_w_per_m_k": {"100 K": 0.159, "150 K": 0.167, "200 K": 0.171, "250 K": 0.172, "300 K": 0.173, "400 K": 0.174, "500 K": 0.175, "600 K": 0.175}, "notes_on_the_results": {"cautions": ["In this cell, some interpolated modes away from Γ are imaginary, and are left out."]}}, "run_times": ["r²SCAN+rVV10 relaxation, perturbation theory and Allen–Feldman sums in our DFT code (100 atoms): 954 s on 16 vCPUs (AMD EPYC)."]}